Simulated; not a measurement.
{"formula": "V2O4F", "space_group": "Cc", "property": "dielectric response", "method": {"name": "r²SCAN+U (U = 1 eV on V) finite displacements for the vibrations and the Born charges, by forces and Berry phases, and HSE06 perturbation theory for the electronic permittivity, at 0 K, in its magnetic order and averaged over that order's domains", "program": "dft", "known_error": "In our tests of this method on magnetic insulators in which HSE06 gave a value, most of them with a U, the electronic permittivity was typically 5% from the measured one (12 crystals, whose mean errors reached 10%), and the static one typically 7% (15, many measured at room temperature, whose mean errors reached 21%)."}, "notes": ["Perturbation theory here doesn't take r²SCAN with spin, so the electronic permittivity is HSE06's, on the same structure.", "The indices and the reflectance, at normal incidence, hold well below the gap and above the vibrations, and the polarisability is by Clausius and Mossotti's relation. A single permittivity is a mean over directions, and the single index and the reflectance follow from the mean electronic permittivity. The principal indices are listed lowest first, and the birefringence is their spread.", "Tensors have x along a and y in the plane of a and b, and a Born tensor is that of the atom at its site's listed position, with a row for each direction of the field. An element's sites are numbered in the structure's order.", "The listed frequencies are harmonic, at Γ and transverse, with each degenerate set given once. Stability away from Γ wasn't calculated.", "The remaining notes are on the crystal's structure and ground state.", "r²SCAN+U can choose the wrong magnetic order, or give one to a crystal that really has none.", "A U can give moments to a compound with one d electron that really has none, as it does the metal SrVO₃, and VO₂, whose ions really pair."], "caution": "Some of these results are doubtful; see the notes after them.", "structure": {"cell": {"a": 6.966, "b": 8.7, "c": 7.202, "beta": 114.46}, "sites": [["V", "4a", 0, 0.0245, 0], ["V", "4a", 0.004, 0.3373, 0.728], ["O", "4a", 0.0051, 0.0544, 0.2252], ["O", "4a", 0.2085, 0.4473, 0.8687], ["O", "4a", 0.3005, 0.0581, 0.0699], ["O", "4a", 0.4285, 0.2789, 0.3713], ["F", "4a", 0.0853, 0.2072, 0.5765]], "relaxed_in": "r²SCAN+U (U = 1 eV on V)", "starting_structure": "a calculated one from the Alexandria database"}, "values": {"static_permittivity": null, "electronic_permittivity": 3.77, "ionic_permittivity": null, "refractive_index": 1.94, "principal_refractive_indices": [1.875, 1.881, 2.066], "birefringence": 0.191, "reflectance_below_the_gap": 0.103, "electronic_polarisability_Å3_per_formula_unit": 11.4, "static_permittivity_tensor": null, "electronic_permittivity_tensor": [[3.83, 0, 0.36], [0, 3.52, 0], [0.36, 0, 3.98]], "born_charges_e": [{"site": "V1", "mean": 5.22, "tensor": [[5.06, 1.3, -0.67], [1.43, 4.41, -0.28], [0.32, -0.02, 6.2]]}, {"site": "V2", "mean": 4.28, "tensor": [[4.25, 0.28, 1.44], [0.75, 4.49, -0.35], [0.45, -0.51, 4.12]]}, {"site": "O1", "mean": -2.2, "tensor": [[-1.65, -0.18, 1.29], [-0.29, -0.97, 0.5], [1.13, 0.16, -3.98]]}, {"site": "O2", "mean": -2.16, "tensor": [[-3.13, -1.75, -1.7], [-1.59, -1.77, -1.21], [-1.17, -0.92, -1.58]]}, {"site": "O3", "mean": -2.06, "tensor": [[-2.83, -1.3, -1.43], [-1.18, -1.23, -0.8], [-1.76, -1.13, -2.13]]}, {"site": "O4", "mean": -1.93, "tensor": [[-1.0, 0.89, 0.71], [1.13, -3.16, -1.69], [0.65, -1.42, -1.64]]}, {"site": "F", "mean": -1.15, "tensor": [[-0.7, 0.49, 0.37], [0.49, -1.77, -0.73], [0.39, -0.88, -0.99]]}], "infrared_active_frequencies_cm-1": [6, 93, 94, 126, 128, 177, 182, 198, 205, 221, 238, 239, 255, 257, 276, 279, 299, 305, 323, 325, 334, 343, 354, 363, 388, 401, 424, 442, 471, 610, 612, 804, 838, 848, 859, 887, 929, 932, 1031], "permittivity_that_each_adds": null, "other_optical_frequencies_cm-1": [], "highest_polar_longitudinal_frequency_cm-1": 1044}, "ground_state": {"method": "r²SCAN+U", "program": "dft", "energy_above_hull_meV_per_atom": 61, "magnetic_order": "antiferromagnetic"}, "notes_on_the_results": {"notes": ["Those differ slightly, which adds to the error of any difference between the runs, and can by itself fail a check.", "The static permittivity is too unsure to count as a result. A polar vibration, at 6 cm⁻¹, is too near zero to tell whether the crystal would distort, since for such a vibration a real frequency under 29 cm⁻¹ can't be told from an imaginary one. As calculated, the static permittivity would be 21.3 along b, and from 8.85 to 11.7 in the plane of a and c, with a mean of 14.0. The polar vibrations' mean frequency, weighted by what each adds and taken over inverse squares, is only roughly 10 cm⁻¹.", "The lowest optical vibration's kinetic energy is 65% O, 19% V and 16% F, and the highest one's 80% O and 19% V.", "Where the gap without exact exchange is narrow or closed, as it is here, HSE06's electronic permittivity can be far off.", "For comparison, the crystal was relaxed again and calculated wholly in PBEsol, with a U of 2.4 eV on V. Its volume there is 1.5% smaller, and its space group is P1. Its gap on the k-mesh is then 1.24 eV. That gives a mean electronic permittivity of 4.76 and a static one of 11.6, with the lowest vibration at 75 cm⁻¹. That relaxation, and any run in PBEsol with phonons or Berry phases, count in this record's times, but not in its values."]}, "run_times": {"this_property": ["r²SCAN+U finite-difference Γ-point phonons with their ground state (28 atoms, 72 k-points, spin-polarised): 40 min on 16 vCPUs (AMD EPYC).", "r²SCAN+U single point with Berry-phase polarisation, 85 runs (28 atoms, 140 k-points, spin-polarised): 56 s to 2.9 min each on 16 vCPUs, summing to 2.1 h.", "HSE06 single point (28 atoms, 24 k-points, spin-polarised): 15 min on 16 vCPUs (AMD EPYC).", "HSE06 DFPT permittivity and Born charges with their ground state (28 atoms, 24 k-points, spin-polarised): 69 min on 32 vCPUs (AMD EPYC).", "r²SCAN+U finite-difference Γ-point phonons with their ground state (28 atoms, 280 k-points, spin-polarised): 16 h on 16 vCPUs (AMD EPYC).", "PBEsol+U single point, 3 runs (28 atoms, spin-polarised): from 9 s (24 k-points) to 58 s (120 k-points) on 16 vCPUs (AMD EPYC), summing to 77 s.", "PBEsol+U search for the lowest filling of the orbitals (28 atoms, 8 k-points, spin-polarised, light settings): 23 s on 4 vCPUs (AMD EPYC).", "PBEsol+U relaxation (28 atoms, 24 k-points, spin-polarised, 15 steps): 36 s on 16 vCPUs (AMD EPYC).", "PBEsol+U single point with band energies, 3 runs (28 atoms, 120 k-points, spin-polarised): from 45 s (bands at 15 k-points) to 96 s (bands at 111 k-points) on 16 vCPUs (AMD EPYC), summing to 3.2 min.", "PBEsol+U DFPT Γ-point phonons, permittivity and Born charges with their ground state (28 atoms, 72 k-points, further k-points of its own for the field's response, spin-polarised): 18 min on 16 vCPUs (AMD EPYC).", "Together these used 353 vCPU-hours."]}}